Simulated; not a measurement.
{"formula": "Ba2FeNbO6", "space_group": "P6_3/mmc", "property": "Bader charges", "method": {"name": "r²SCAN+U (U = 2.5 eV on Fe), with Bader's analysis of the density", "program": "our DFT code", "known_error": "In our tests on over 100 crystals, our DFT code's and VASP's mean charges of an element differed by 0.01 e in the median, and by about 0.3 e at most, in perchlorates, where our DFT code's match a calculation with all the electrons."}, "notes": ["A Bader charge is not an oxidation state: in a salt it's usually smaller, and in an alloy it also counts how the atoms share the space.", "Our own script averages the atoms' charges, and gives any maximum of the density on a bond between two like atoms of a non-metal or metalloid to those atoms.", "The remaining notes are on the crystal's structure and ground state.", "In our tests on oxides, the gap in r²SCAN with a U missed measured ones by 0.5 eV on average, and was about as often too wide as too narrow.", "r²SCAN+U can choose the wrong magnetic order, or give one to a crystal that really has none."], "structure": {"cell": {"a": 5.782, "c": 19.003}, "sites": [["Ba", "2a", 0, 0, 0], ["Ba", "2c", "1/3", "2/3", 0.25], ["Ba", "4f", "1/3", "2/3", 0.6412], ["Fe", "4e", 0, 0, 0.1822], ["Nb", "4f", "1/3", "2/3", 0.0634], ["O", "6g", 0.5, 0, 0], ["O", "6h", 0.8461, 0.6922, 0.25], ["O", "12k", 0.1709, 0.3418, 0.1199]], "relaxed_in": "r²SCAN+U (U = 2.5 eV on Fe)", "starting_structure": "a calculated one from the Materials Project"}, "values": {"mean_charges_e": {"Ba": 1.6, "Fe": 1.87, "Nb": 2.83, "O": -1.32}, "mean_basin_volumes_Å3": {"Ba": 21.7, "Fe": 7.6, "Nb": 8.9, "O": 13.0}}, "ground_state": {"method": "r²SCAN+U", "program": "our DFT code", "energy_above_hull_meV_per_atom": 26, "magnetic_order": "antiferromagnetic"}, "notes_on_the_results": {"notes": ["The remaining notes are on the crystal's structure and ground state.", "The crystal lies 26 meV per atom above another structure of this formula, one from the Materials Project in space group Fm-3m."]}, "run_times": {"this_property": ["Our DFT code, r²SCAN+U single point with Bader charges (80 atoms, 48 k-points, spin-polarised): 16 min on 16 vCPUs (Intel Xeon)."]}}